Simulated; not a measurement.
{"formula": "TlCdRhCl6", "space_group": "P312", "property": "orbital make-up of the electronic states", "method": {"name": "r²SCAN+rVV10, with Löwdin's projections of the states", "program": "our DFT code", "known_error": "In our tests on 61 crystals, our DFT code and VASP agreed within 0.05 eV on a centre and 1 point on a share nine times in ten, but another choice of orbitals often changes a share by 10 to 60% of itself, and typically moves a centre by 0.1 eV, or by 0.3 for an early metal's d and 0.7 for a metal's p."}, "notes": ["Our DFT code projects the states on free atoms' orbitals, made orthogonal by Löwdin's method, and our own script averages over energy, so counts and shares are approximate.", "A shell's centre is the mean energy of the middle 80% of its filled states, over all its element's atoms, and its marks are the means around their 10% and 90% points. Its count includes its share of the bonds, so a formally empty shell has one too.", "In our tests against measurement (in arXiv:1505.05245 and arXiv:2007.11150), r²SCAN put the d states of Zn and Cd 1.6 to 3.2 eV too high.", "Energies are from the valence-band top, and states are counted down to −12 eV, or −17 for Tl 6s, Tl 6p, Cd 4d and Cl 3p. A shell may have gaps between its marks, so its centre is a mean and needn't be a level. Weight in a distant band can pull a mark far out, and the centre too.", "The shares of the highest filled and the lowest empty state are means over any states that are degenerate with them. Those within 0.3 eV can differ, since a flatter band nearby can outweigh that state.", "The rest of the states lies in shells that aren't named, such as most elements' outer s, or in no orbital, as between the atoms. Most metals' empty p shells aren't projected on, so their neighbours' counts and shares take in part of that weight.", "These states are calculated without spin–orbit coupling, which would split Tl 6p.", "The remaining notes are on the crystal's structure and ground state.", "In our tests on compounds of Rh, Ir, Pd, Pt or Au with oxygen or a halogen, the gap in r²SCAN+rVV10 was typically 30 to 50% narrower than HSE06's, which may itself be too wide.", "With spin–orbit coupling a gap in r²SCAN+rVV10 is usually too narrow, so it needn't be nearer the real one than the gap without."], "structure": {"cell": {"a": 6.478, "c": 6.821}, "sites": [["Tl", "1a", 0, 0, 0], ["Cd", "1d", "1/3", "2/3", 0.5], ["Rh", "1f", "2/3", "1/3", 0.5], ["Cl", "6l", 0.3799, 0.0326, 0.7016]], "relaxed_in": "r²SCAN+rVV10", "starting_structure": "a calculated one from the Alexandria database"}, "values": {"filled_shells": {"Tl 6s": {"electrons_per_atom": 2.0, "centre_eV": -3.27, "lower_mark_eV": -5.2, "upper_mark_eV": -0.6}, "Tl 6p": {"electrons_per_atom": 0.7, "centre_eV": null, "lower_mark_eV": null, "upper_mark_eV": -1.0}, "Cd 4d": {"electrons_per_atom": 10.0, "centre_eV": -7.37, "lower_mark_eV": -7.5, "upper_mark_eV": -6.7}, "Rh 4d": {"electrons_per_atom": 7.6, "centre_eV": -2.09, "lower_mark_eV": -4.6, "upper_mark_eV": -0.2}, "Cl 3p": {"electrons_per_atom": 5.4, "centre_eV": -2.63, "lower_mark_eV": -4.7, "upper_mark_eV": -0.9}}, "shares_within_0.3_eV_of_the_valence_band_top_percent": {"Rh 4d": 53, "Cl 3p": 40, "Tl 6s": 4, "Tl 6p": 1, "the rest": 1}, "shares_within_0.3_eV_of_the_conduction_band_bottom_percent": {"Rh 4d": 50, "Cl 3p": 36, "Tl 6p": 7, "the rest": 7}, "shares_of_the_highest_filled_state_percent": {"Rh 4d": 48, "Cl 3p": 39, "Tl 6s": 11, "the rest": 1}, "shares_of_the_lowest_empty_state_percent": {"Rh 4d": 49, "Cl 3p": 31, "Tl 6p": 12, "the rest": 8}}, "ground_state": {"method": "r²SCAN+rVV10", "program": "our DFT code", "energy_above_hull_meV_per_atom": 44, "magnetic_order": "none"}, "notes_on_the_results": {"notes": ["Part of Tl 6p lies far down, among the s bands, which pull its lower mark down to −15.0 eV, and can pull its centre too, which comes out at −5.84 eV, so neither is given as a value."]}, "run_times": {"this_property": ["Our DFT code, r²SCAN+rVV10 single point with density of states (9 atoms, 100 k-points, 800-point k-mesh for the density of states): 18 s on 16 vCPUs (Intel Xeon)."]}}